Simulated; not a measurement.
{"formula": "PtAlO4", "space_group": "I4_1md", "property": "relaxed structure and formation energy", "method": {"name": "r²SCAN", "program": "our DFT code", "known_error": "On oxides and halides in our tests, it missed measured formation enthalpies by 0.07 eV per atom and volumes by 1% on average. Its competing phases and elements may have used any of our builds. Put on one zero, their energies agreed within 0.13 meV per atom in nine of ten, but about one magnetic run in fifty ended in another state."}, "notes": ["A learned potential took the relaxation's first steps, and DFT finished it. No distortion of lower symmetry was looked for, except any that an order of spins or orbitals brings, so the crystal may be unstable against one.", "The values with spin–orbit coupling rest on a further run, with no atom moved and the spins started along c. All the others leave it out. In our tests on six compounds, our DFT code and VASP differed by 0.01 eV per atom on average in the coupling's effect on the formation energy.", "The hull is built from a list of measured and predicted phases of these elements, in the same method. Most of those were relaxed by a learned potential and then loosely by DFT, which in a few left the potential's cell as it was.", "In our tests the cohesive energies of 22 transition metals missed by 0.4 eV per atom on average, and a compound carries its elements' errors in proportion.", "A label such as O1 counts that element's sites, in the structure's order.", "The formation energy is relative to fcc Pt, fcc Al and O₂ molecules.", "Our list of phases has no other structure of this formula, so none was compared.", "Without a U, r²SCAN can turn an insulating oxide or halide with moments into a metal.", "r²SCAN can give a metal moments that are too large, or that the real one lacks, and can choose the wrong order."], "caution": "Some of these results are doubtful; see the notes after them.", "structure": {"cell": {"a": 6.286, "c": 5.988}, "sites": [["Pt", "4a", 0, 0, 0], ["Al", "4a", 0, 0, 0.4851], ["O", "8b", 0, 0.3013, 0.5044], ["O", "8b", 0, 0.3084, 0.9866]], "relaxed_in": "r²SCAN", "before_relaxation": {"source": "a calculated one from the Open Quantum Materials Database", "space_group": "I4_1md", "cell": {"a": 6.305, "c": 6.025}, "sites": [["Pt", "4a", 0, 0, 0], ["Al", "4a", 0, 0, 0.4847], ["O", "8b", 0, 0.3004, 0.5057], ["O", "8b", 0, 0.3092, 0.9855]]}}, "values": {"formation_energy_eV_per_atom": -1.68, "energy_above_hull_meV_per_atom": 13, "cohesive_energy_eV_per_atom": 5.12, "band_gap_eV": 0.0, "states_at_fermi_level_per_eV_per_atom": 0.13, "unenhanced_sommerfeld_coefficient_mJ_per_K2_per_mol_of_atoms": 0.3, "density_g_per_cm3": 8.03, "volume_Å3_per_atom": 9.86, "magnetic_order": "ferromagnetic", "kind_of_order_is_decided_in_this_method": true, "net_moment_μB_per_formula_unit": 1.0, "formation_energy_with_spin_orbit_eV_per_atom": -1.699, "band_gap_with_spin_orbit_eV": 0.0, "states_at_fermi_level_with_spin_orbit_per_eV_per_atom": 0.17, "dimensions_of_bonding": 3, "is_polar": true, "nearest_neighbours_Å": {"Al–O": 1.86, "Pt–O": 1.94}, "neighbours": {"Pt": "6 O (2 at 1.94, 2 at 1.97 and 2 at 1.98 Å) [PtO₆ octahedron, angles 75 to 103°]", "Al": "6 O (2 at 1.86, 2 at 1.90 and 2 at 1.93 Å) [AlO₆ octahedron, angles 77 to 99°]", "O1": "2 Al at 1.86 and 1.90 Å and 1 Pt at 1.97 Å", "O2": "1 Al at 1.93 Å and 2 Pt at 1.94 and 1.98 Å"}, "shortest_distances_of_other_pairs_Å": {"Pt–Al": 2.9, "Pt–Pt": 3.48, "Al–Al": 3.48}, "lowest_mixture_of_other_formulas": [{"formula": "PtO2", "space_group": "Pnnm", "share_of_atoms": 0.5, "formation_energy_eV_per_atom": -0.625, "structure_is_from": "the Materials Project"}, {"formula": "Al2O3", "space_group": "R-3c", "share_of_atoms": 0.417, "formation_energy_eV_per_atom": -3.308, "structure_is_from": "the Materials Project"}, {"formula": "O2", "space_group": "C2/m", "share_of_atoms": 0.083, "formation_energy_eV_per_atom": -0.028, "structure_is_from": "the Materials Project"}], "energy_above_that_mixture_meV_per_atom": 13}, "notes_on_the_results": {"notes": ["The states at the Fermi level are averaged over about 0.1 eV. Its bands overlap so little that this average may be what gives it most of them, so they and the Sommerfeld coefficient are only rough.", "Through its 6 O, Pt shares edges with 2 Al, and corners with 4 Pt (Pt–O–Pt 125°) and 4 Al. Through its 6 O, Al shares edges with 2 Pt, and corners with 4 Pt and 4 Al (Al–O–Al 136°).", "The relaxed crystal is itself among the listed phases, one from OQMD.", "It has no gap, as the valence and conduction bands overlap, by at least 0.13 eV.", "With spin–orbit coupling it has no gap, as the valence and conduction bands, of both spins together, overlap by at least 0.19 eV. Without it there is none, as they overlap by at least 0.13 eV. The two overlaps come from different k-points, so a change in them needn't all be the coupling's."]}, "run_times": {"relaxation_and_ground_state": ["The learned potential PET-MAD, first guess at the structure, which DFT may not use (12 atoms): 15 s on 4 vCPUs (Intel Xeon).", "Our DFT code, r²SCAN single point, 5 runs (12 atoms): from 6 s (192 k-points, light settings) to 13 s (6×6×6 k-mesh, spin-polarised, light settings) on 4 vCPUs (AMD EPYC), summing to 53 s.", "Our DFT code, r²SCAN single point, 8 runs (spin-polarised): from 11 s (12 atoms, 9×9×9 k-mesh) to 37 s (48 atoms, 48 k-points, light settings) on 16 vCPUs (AMD EPYC), summing to 2.6 min.", "Our DFT code, r²SCAN relaxation, 5 runs (spin-polarised): from 12 s (12 atoms, 7×7×7 k-mesh, 5 steps) to 2.2 min (48 atoms, 192 k-points, 2 steps) on 16 vCPUs (AMD EPYC), summing to 5.8 min.", "Our DFT code, r²SCAN single point with band energies, 6 runs (12 atoms, 768 k-points, spin-polarised): from 12 s (bands at 19 k-points) to 38 s (bands at 573 k-points) on 16 vCPUs (AMD EPYC), summing to 2.0 min.", "Our DFT code, r²SCAN single point with density of states (12 atoms, 192 k-points, 1,536-point k-mesh for the density of states, spin-polarised): 14 s on 16 vCPUs (AMD EPYC).", "Our DFT code, r²SCAN+SOC single point with density of states (12 atoms, 192 k-points, 1,536-point k-mesh for the density of states): 66 s on 16 vCPUs (AMD EPYC).", "Our DFT code, r²SCAN+SOC single point with band energies (12 atoms, 192 k-points, bands at 17 k-points): 27 s on 16 vCPUs (AMD EPYC).", "Together these used 3.3 vCPU-hours."]}}